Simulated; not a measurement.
{"formula": "LaPd4In6", "space_group": "I-42m", "property": "orbital make-up of the electronic states", "method": {"name": "r²SCAN, with Löwdin's projections of the states", "program": "our DFT code", "known_error": "In our tests on 61 crystals, our DFT code and VASP agreed within 0.05 eV on a centre and 1 point on a share nine times in ten, but another choice of orbitals often changes a share by 10 to 60% of itself, and typically moves a centre by 0.1 eV, or by 0.3 for an early metal's d and 0.7 for a metal's p."}, "notes": ["Our DFT code projects the states on free atoms' orbitals, made orthogonal by Löwdin's method, and our own script averages over energy, so counts and shares are approximate.", "A shell's centre is the mean energy of the middle 80% of its filled states, over all its element's atoms, and its marks are the means around their 10% and 90% points. Its count includes its share of the bonds, so a formally empty shell has one too.", "Energies are from the Fermi level, and states are counted down to −12 eV, or −17 for La 5d, In 5s and In 5p. A shell may have gaps between its marks, so its centre is a mean and needn't be a level. Weight in a distant band can pull a mark far out, and the centre too.", "Densities of states are of both spins, and are converged to about 5%, except beside narrow peaks and in dips. Those at the Fermi level are averaged over about 0.1 eV, so beside a steep edge they take in its tail.", "The rest of the states lies in shells that aren't named, such as most elements' outer s, or in no orbital, as between the atoms. Most metals' empty p shells aren't projected on, so their neighbours' counts and shares take in part of that weight.", "The d shell of La is wide enough to take in part of the neighbours' states, so its weight in the filled states and at the Fermi level can be too high.", "The f shell of La is empty in the free atom, so its count is mixed in from other states, and its weight in the filled states and at the Fermi level depends much on the projection.", "These states are calculated without spin–orbit coupling, which would split In 5p."], "caution": "The crystal's structure or ground state is in some doubt; see the notes after the results.", "values": {"filled_shells": {"La 5d": {"electrons_per_atom": 2.1, "centre_eV": -2.23, "lower_mark_eV": -6.0, "upper_mark_eV": -0.2}, "La 4f": {"electrons_per_atom": 0.2, "centre_eV": -1.49, "lower_mark_eV": -4.0, "upper_mark_eV": -0.2}, "Pd 4d": {"electrons_per_atom": 9.3, "centre_eV": -3.27, "lower_mark_eV": -4.7, "upper_mark_eV": -2.1}, "In 5s": {"electrons_per_atom": 1.2, "centre_eV": -5.42, "lower_mark_eV": -7.7, "upper_mark_eV": -1.7}, "In 5p": {"electrons_per_atom": 1.9, "centre_eV": -2.7, "lower_mark_eV": -6.5, "upper_mark_eV": -0.3}}, "states_at_the_fermi_level_per_eV_per_atom": 0.33, "mean_states_per_eV_per_atom_in_ranges_from_the_fermi_level": {"−1.5 to 0 eV": 0.46, "−0.3 to 0 eV": 0.55, "0 to 0.3 eV": 0.23, "0 to 1.5 eV": 0.35}, "shares_at_the_fermi_level_percent": {"In 5p": 56, "Pd 4d": 17, "La 5d": 14, "In 5s": 5, "La 4f": 2, "the rest": 5}, "states_at_the_fermi_level_per_eV_per_atom_of_its_element": {"La 5d": 0.52, "La 4f": 0.059, "Pd 4d": 0.15, "In 5s": 0.032, "In 5p": 0.34}}, "structure": {"cell": {"a": 7.034, "c": 9.923}, "sites": [["La", "2a", 0, 0, 0], ["Pd", "8i", 0.1766, 0.1766, 0.424], ["In", "4c", 0, 0.5, 0], ["In", "8i", 0.174, 0.174, 0.7033]], "relaxed_in": "r²SCAN", "starting_structure": "a calculated one from the Alexandria database"}, "ground_state": {"method": "r²SCAN", "program": "our DFT code", "energy_above_hull_meV_per_atom": 25, "magnetic_order": "none"}, "notes_on_the_results": {"notes": ["Within 1.5 eV of the Fermi level the density of states, per eV and atom and averaged over about 0.1 eV, is highest (0.65) at −0.30 eV. It stays above half of that from −1.78 to +0.03 eV, which reaches beyond those 1.5 eV. Within 1.5 eV of the Fermi level it is lowest (0.22) at +0.20 eV.", "The remaining notes are on the crystal's structure and ground state.", "Another structure of this formula, one from Alexandria in space group P-6m2, lies 7 meV per atom below the crystal."]}, "run_times": {"this_property": ["Our DFT code, r²SCAN single point with density of states (11 atoms, 7×7×7 k-mesh, 13×13×13 k-mesh for the density of states): 66 s on 16 vCPUs (AMD EPYC)."]}}